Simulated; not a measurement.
{"formula": "CsWBr6", "space_group": "R3m", "property": "band gap", "method": {"name": "HSE06, without phonons or spin–orbit coupling", "program": "dft", "known_error": "In our one test on a magnet of a 4d or 5d metal HSE06's gap was about 2 eV wider than the measured one, and in 44 magnetic insulators of 3d metals it missed by 0.7 eV on average."}, "notes": ["The least direct gap is taken within one spin.", "HSE06's band edges were sought on its k-mesh, at points where the ground state's bands lie at or near their edges, and where its own levels pointed to a narrower gap. So a place that symmetry doesn't fix is usually taken from those bands, and is only rough.", "Spin–orbit coupling, which is left out, may change this gap.", "An atomic sphere holds only a third to three quarters of a 4d or 5d ion's spin.", "Coordinates of k are in the reciprocal axes of the conventional cell.", "The remaining notes are on the crystal's structure and ground state.", "The magnetic orders were compared without spin–orbit coupling, which is strong on W, and can change which is lowest.", "r²SCAN+U+rVV10 can choose the wrong magnetic order, or give one to a crystal that really has none.", "With a U, an order of the d orbitals can distort a crystal far more than it really does."], "caution": "Some of these results are doubtful; see the notes after them.", "values": {"band_gap_eV": 1.03, "gap_type": "indirect", "valence_top_at": "near k = (0.25, 0.5, 0.5)", "conduction_bottom_at": "Γ", "least_direct_gap_eV": 1.24, "least_direct_gap_at": "near k = (0, 0.47, 0.17)", "band_gap_with_spin_orbit_eV": null, "sizes_of_the_largest_moments_within_atomic_spheres_μB": {"W": 0.68}}, "structure": {"cell": {"a": 7.462, "c": 18.19}, "sites": [["Cs", "3a", 0, 0, 0], ["W", "3a", 0, 0, 0.2493], ["Br", "9b", 0.1587, 0.8413, 0.3286], ["Br", "9b", 0.1742, 0.8258, 0.8375]], "relaxed_in": "r²SCAN+U+rVV10 (U = 3 eV on W)", "starting_structure": "a calculated one, made by putting other elements into a structure from the Materials Project or the Crystallography Open Database and relaxing it with the learned potential PET-OMat"}, "ground_state": {"method": "r²SCAN+U+rVV10", "program": "dft", "energy_above_hull_meV_per_atom": 40, "band_gap_eV": 1.06, "band_gap_with_spin_orbit_eV": 0.94, "magnetic_order": "ferromagnetic"}, "notes_on_the_results": {"notes": ["Those differ slightly, which adds to the error of any difference between the runs, and can by itself fail a check.", "Both edges belong to the majority spin.", "HSE06 with spin–orbit coupling isn't set up here for magnets. The change that the coupling makes in r²SCAN+U+rVV10 would leave a gap of 0.91 eV, but what it does to this partly filled shell there needn't hold in HSE06.", "The remaining notes are on the crystal's structure and ground state.", "The crystal's structure is within 0.1 Å of space group F-43m.", "The crystal's relaxation began in space group F-43m with 8 atoms in the primitive cell, and didn't keep that symmetry.", "Another structure of this formula, one built by analogy with a form of CsWCl₆, in space group C2/c, lies 37 meV per atom below the crystal.", "The gap in r²SCAN+U+rVV10 may be too narrow, but a U on Mo or W can also open a gap in a crystal that is really a metal."]}, "run_times": {"this_property": ["HSE06 single point with band energies, 2 runs (8 atoms, 3×3×3 k-mesh, bands at 5 k-points, spin-polarised): 22 to 38 s each on 16 vCPUs.", "PBEsol+U single point, 2 runs (8 atoms, 2×2×2 k-mesh, spin-polarised): 12 to 30 s each on 4 vCPUs (Intel Xeon).", "PBEsol+U search for the lowest filling of the orbitals (8 atoms, 2×2×2 k-mesh, spin-polarised, light settings): 74 s on 4 vCPUs (Intel Xeon).", "PBEsol+U single point (8 atoms, 2×2×2 k-mesh, spin-polarised): 10 s on 4 vCPUs (Intel Xeon).", "Together these used 24 vCPU-minutes."]}}